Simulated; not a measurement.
{"formula": "Gd(NO3)(OH)2", "space_group": "P2_1", "property": "magnetic order and moments", "units": {"net spin moment": "μB per formula unit", "spin moment of Gd": "μB"}, "notes": ["An atom's calculated moment is the spin within a sphere whose radius is about 0.4 of its shortest bond. That isn't what is measured: in an ionic crystal it leaves out part of the ion's spin, a tenth in one test. So no difference from a measured moment is worked out.", "The measured volume is a single paper's, mostly at room temperature, and other papers' can differ from it by 1 or 2%.", "A ground state's magnetic order is among collinear orders.", "A ground state's net spin moment is of the spins alone.", "A ground state's spin moment of Gd is of the spin within an atomic sphere.", "A hybrid's magnetic order is among a few collinear orders from r²SCAN's search.", "The starting structure is a measured one from the Crystallography Open Database, with 18 atoms in the primitive cell.", "Each ground state has the lowest of a few collinear magnetic orders, which needn't be the real crystal's.", "A method without structure_from relaxed the crystal itself. Its time sums all of its runs on this crystal, with any search of magnetic orders. A method with structure_from starts from that ground state, whose runs its time leaves out, and so does one with relaxed_again_from, which then relaxes the crystal by its own method. Runs on elements and free atoms, which many crystals share, are mostly left out too. Machines differ, so like runs' times can differ severalfold. K-points are counted before symmetry."], "calculated": {"the local density approximation": [{"method": "LDA", "program": "our DFT code", "qualified_as": {"net spin moment": "in its own antiferromagnetic order"}, "values": {"magnetic order": "antiferromagnetic", "net spin moment": 0.0, "spin moment of Gd": 6.8}, "volume_above_measured_percent": -8.6, "vCPU_hours": 1.9, "longest_run": "Our DFT code, LDA single point with band energies (36 atoms, 120 k-points, bands at 140 k-points, spin-polarised): 2.0 min on 16 vCPUs (Intel Xeon)"}], "GGAs": [{"method": "AM05", "program": "VASP 6.6.1", "qualified_as": {"net spin moment": "in its own antiferromagnetic order"}, "values": {"magnetic order": "antiferromagnetic", "net spin moment": 0.0, "spin moment of Gd": 6.83}, "volume_above_measured_percent": 1.2}, {"method": "BLYP", "program": "our DFT code", "qualified_as": {"net spin moment": "in its own antiferromagnetic order"}, "values": {"magnetic order": "antiferromagnetic", "net spin moment": 0.0, "spin moment of Gd": 6.84}, "volume_above_measured_percent": 10.1, "vCPU_hours": 1.3, "longest_run": "Our DFT code, BLYP single point with band energies (36 atoms, 96 k-points, bands at 131 k-points, spin-polarised): 98 s on 16 vCPUs (Intel Xeon)"}, {"method": "PBE", "program": "VASP 6.6.1", "qualified_as": {"net spin moment": "in its own antiferromagnetic order"}, "values": {"magnetic order": "antiferromagnetic", "net spin moment": 0.0, "spin moment of Gd": 6.84}, "volume_above_measured_percent": 5.7}, {"method": "PBE", "program": "our DFT code", "qualified_as": {"net spin moment": "in its own antiferromagnetic order"}, "values": {"magnetic order": "antiferromagnetic", "net spin moment": 0.0, "spin moment of Gd": 6.84}, "volume_above_measured_percent": 5.5, "vCPU_hours": 1.4, "longest_run": "Our DFT code, PBE single point with band energies (36 atoms, 108 k-points, bands at 38 k-points, spin-polarised): 74 s on 16 vCPUs (Intel Xeon)"}, {"method": "PBEsol", "program": "our DFT code", "qualified_as": {"net spin moment": "in its own antiferromagnetic order"}, "values": {"magnetic order": "antiferromagnetic", "net spin moment": 0.0, "spin moment of Gd": 6.83}, "volume_above_measured_percent": -2.2, "vCPU_hours": 1.4, "longest_run": "Our DFT code, PBEsol single point with band energies (36 atoms, 120 k-points, bands at 111 k-points, spin-polarised): 81 s on 16 vCPUs (Intel Xeon)"}, {"method": "PBEsol", "program": "VASP 6.6.1", "qualified_as": {"net spin moment": "in its own antiferromagnetic order"}, "values": {"magnetic order": "antiferromagnetic", "net spin moment": 0.0, "spin moment of Gd": 6.83}, "volume_above_measured_percent": -2.1}, {"method": "revPBE", "program": "our DFT code", "qualified_as": {"net spin moment": "in its own antiferromagnetic order"}, "caution": "Some of these results are doubtful; see the notes after them.", "values": {"magnetic order": "antiferromagnetic", "net spin moment": 0.0, "spin moment of Gd": 6.85}, "volume_above_measured_percent": 14.7, "vCPU_hours": 2.8, "longest_run": "Our DFT code, revPBE single point with band energies (36 atoms, 96 k-points, bands at 107 k-points, spin-polarised): 3.0 min on 16 vCPUs (AMD EPYC)", "notes_on_the_results": {"notes": ["Its relaxation moved far from the starting structure, so its bonding may differ from the real crystal's."]}}, {"method": "RPBE", "program": "our DFT code", "qualified_as": {"net spin moment": "in its own antiferromagnetic order"}, "caution": "Some of these results are doubtful; see the notes after them.", "values": {"magnetic order": "antiferromagnetic", "net spin moment": 0.0, "spin moment of Gd": 6.85}, "volume_above_measured_percent": 17.0, "vCPU_hours": 2.0, "longest_run": "Our DFT code, RPBE single point with band energies (36 atoms, 96 k-points, bands at 107 k-points, spin-polarised): 82 s on 16 vCPUs (Intel Xeon)", "notes_on_the_results": {"notes": ["Its relaxation moved far from the starting structure, so its bonding may differ from the real crystal's."]}}], "GGAs with dispersion forces": [{"method": "BEEF-vdW", "program": "VASP 6.6.1", "qualified_as": {"magnetic order": "undecided", "net spin moment": "in its own antiferromagnetic order"}, "values": {"magnetic order": "antiferromagnetic", "net spin moment": 0.0, "spin moment of Gd": 6.87}, "volume_above_measured_percent": 8.6}, {"method": "optB86b-vdW", "program": "VASP 6.6.1", "qualified_as": {"net spin moment": "in its own antiferromagnetic order"}, "caution": "Some of these results are doubtful; see the notes after them.", "values": {"magnetic order": "antiferromagnetic", "net spin moment": 0.0, "spin moment of Gd": 6.84}, "volume_above_measured_percent": -1.2, "notes_on_the_results": {"notes": ["The order that is lowest in the list has no final run to set against this one, so the pattern of the opposed spins is in doubt."]}}, {"method": "optB88-vdW", "program": "VASP 6.6.1", "qualified_as": {"net spin moment": "in its own antiferromagnetic order"}, "values": {"magnetic order": "antiferromagnetic", "net spin moment": 0.0, "spin moment of Gd": 6.84}, "volume_above_measured_percent": -0.3}, {"method": "PBE+D3", "program": "our DFT code", "qualified_as": {"net spin moment": "in its own antiferromagnetic order"}, "values": {"magnetic order": "antiferromagnetic", "net spin moment": 0.0, "spin moment of Gd": 6.83}, "volume_above_measured_percent": 0.2, "vCPU_hours": 1.5, "longest_run": "Our DFT code, PBE+D3 single point with band energies (36 atoms, 108 k-points, bands at 112 k-points, spin-polarised): 1.7 min on 16 vCPUs (Intel Xeon)"}, {"method": "rev-vdW-DF2", "program": "VASP 6.6.1", "qualified_as": {"net spin moment": "in its own antiferromagnetic order"}, "values": {"magnetic order": "antiferromagnetic", "net spin moment": 0.0, "spin moment of Gd": 6.84}, "volume_above_measured_percent": -0.7}, {"method": "revPBE+D3", "program": "our DFT code", "qualified_as": {"net spin moment": "in its own antiferromagnetic order"}, "values": {"magnetic order": "antiferromagnetic", "net spin moment": 0.0, "spin moment of Gd": 6.84}, "volume_above_measured_percent": 1.1, "vCPU_hours": 1.3, "longest_run": "Our DFT code, revPBE+D3 single point with band energies (36 atoms, 108 k-points, bands at 111 k-points, spin-polarised): 82 s on 16 vCPUs (Intel Xeon)"}, {"method": "rVV10", "program": "VASP 6.6.1", "qualified_as": {"magnetic order": "undecided"}, "values": {"magnetic order": "ferromagnetic", "net spin moment": 7.0, "spin moment of Gd": 6.83}, "volume_above_measured_percent": 0.3}, {"method": "vdW-DF-cx", "program": "VASP 6.6.1", "qualified_as": {"net spin moment": "in its own antiferromagnetic order"}, "caution": "Some of these results are doubtful; see the notes after them.", "values": {"magnetic order": "antiferromagnetic", "net spin moment": 0.0, "spin moment of Gd": 6.84}, "volume_above_measured_percent": -1.3, "notes_on_the_results": {"notes": ["The order that is lowest in the list has no final run to set against this one, so the pattern of the opposed spins is in doubt."]}}, {"method": "vdW-DF2", "program": "VASP 6.6.1", "qualified_as": {"net spin moment": "in its own antiferromagnetic order"}, "values": {"magnetic order": "antiferromagnetic", "net spin moment": 0.0, "spin moment of Gd": 6.85}, "volume_above_measured_percent": 6.8}, {"method": "vdW-DF3-opt2", "program": "VASP 6.6.1", "qualified_as": {"net spin moment": "in its own antiferromagnetic order"}, "caution": "Some of these results are doubtful; see the notes after them.", "values": {"magnetic order": "antiferromagnetic", "net spin moment": 0.0, "spin moment of Gd": 6.84}, "volume_above_measured_percent": -1.8, "notes_on_the_results": {"notes": ["The order that is lowest in the list has no final run to set against this one, so the pattern of the opposed spins is in doubt."]}}], "meta-GGAs": [{"method": "LAK", "program": "VASP 6.6.1", "qualified_as": {"magnetic order": "undecided"}, "values": {"magnetic order": "ferromagnetic", "net spin moment": 7.0, "spin moment of Gd": 6.94}, "volume_above_measured_percent": 0.0}, {"method": "r²SCAN", "program": "our DFT code", "qualified_as": {"net spin moment": "in its own antiferromagnetic order"}, "values": {"magnetic order": "antiferromagnetic", "net spin moment": 0.0, "spin moment of Gd": 6.89}, "volume_above_measured_percent": -0.5, "vCPU_hours": 2.4, "longest_run": "Our DFT code, r²SCAN single point with band energies (36 atoms, 108 k-points, bands at 112 k-points, spin-polarised): 2.4 min on 16 vCPUs (AMD EPYC)"}, {"method": "r²SCAN", "program": "VASP 6.6.1", "qualified_as": {"magnetic order": "undecided"}, "values": {"magnetic order": "ferromagnetic", "net spin moment": 7.0, "spin moment of Gd": 6.89}, "volume_above_measured_percent": -0.6}, {"method": "r²SCAN", "program": "ABINIT 10.8.3", "qualified_as": {"magnetic order": "undecided"}, "caution": "Some of these results are doubtful; see the notes after them.", "values": {"magnetic order": "ferromagnetic", "net spin moment": 7.0, "spin moment of Gd": 6.8}, "volume_above_measured_percent": 0.2, "notes_on_the_results": {"notes": ["The rougher runs and the final ones disagree by far more than their k-points explain, so they probably reached different fillings of the orbitals. So the differences from parallel spins in the list aren't couplings of the spins and aren't counted as such, and the order is in doubt."]}}, {"method": "r²SCAN+D3", "program": "our DFT code", "qualified_as": {"net spin moment": "in its own antiferromagnetic order"}, "values": {"magnetic order": "antiferromagnetic", "net spin moment": 0.0, "spin moment of Gd": 6.89}, "volume_above_measured_percent": -2.5, "vCPU_hours": 3.2, "longest_run": "Our DFT code, r²SCAN+D3 single point with band energies (36 atoms, 120 k-points, bands at 60 k-points, spin-polarised): 5.2 min on 16 vCPUs (Intel Xeon)"}, {"method": "r²SCAN+D4", "program": "our DFT code", "qualified_as": {"net spin moment": "in its own antiferromagnetic order"}, "values": {"magnetic order": "antiferromagnetic", "net spin moment": 0.0, "spin moment of Gd": 6.89}, "volume_above_measured_percent": -2.1, "vCPU_hours": 2.4, "longest_run": "Our DFT code, r²SCAN+D4 single point with band energies (36 atoms, 120 k-points, bands at 45 k-points, spin-polarised): 2.2 min on 16 vCPUs (AMD EPYC)"}, {"method": "r²SCAN+rVV10", "program": "our DFT code", "qualified_as": {"net spin moment": "in its own antiferromagnetic order"}, "values": {"magnetic order": "antiferromagnetic", "net spin moment": 0.0, "spin moment of Gd": 6.89}, "volume_above_measured_percent": -3.2, "vCPU_hours": 2.7, "longest_run": "Our DFT code, r²SCAN+rVV10 single point with band energies (36 atoms, 120 k-points, bands at 111 k-points, spin-polarised): 2.1 min on 16 vCPUs (AMD EPYC)"}], "hybrid functionals": [{"method": "B3LYP", "program": "our DFT code", "qualified_as": {"magnetic order": "undecided", "net spin moment": "in its own antiferromagnetic order"}, "values": {"magnetic order": "antiferromagnetic", "net spin moment": 0.0, "spin moment of Gd": 6.89}, "volume_above_measured_percent": 5.6, "vCPU_hours": 11, "longest_run": "Our DFT code, B3LYP single point (36 atoms, 16 k-points, spin-polarised): 16 min on 16 vCPUs (AMD EPYC)"}, {"method": "HSE06", "program": "our DFT code", "qualified_as": {"magnetic order": "undecided", "net spin moment": "in its own antiferromagnetic order"}, "values": {"magnetic order": "antiferromagnetic", "net spin moment": 0.0, "spin moment of Gd": 6.9}, "volume_above_measured_percent": 2.3, "vCPU_hours": 7.9, "longest_run": "Our DFT code, HSE06 single point (36 atoms, 16 k-points, spin-polarised): 9.2 min on 16 vCPUs (Intel Xeon)"}, {"method": "HSE06+D3", "program": "our DFT code", "qualified_as": {"magnetic order": "undecided", "net spin moment": "in its own antiferromagnetic order"}, "values": {"magnetic order": "antiferromagnetic", "net spin moment": 0.0, "spin moment of Gd": 6.89}, "volume_above_measured_percent": -2.6, "vCPU_hours": 7.7, "longest_run": "Our DFT code, HSE06+D3 single point (36 atoms, 16 k-points, spin-polarised): 5.6 min on 16 vCPUs (Intel Xeon)"}, {"method": "HSEsol", "program": "our DFT code", "qualified_as": {"magnetic order": "undecided", "net spin moment": "in its own antiferromagnetic order"}, "values": {"magnetic order": "antiferromagnetic", "net spin moment": 0.0, "spin moment of Gd": 6.89}, "volume_above_measured_percent": -2.9, "vCPU_hours": 29, "longest_run": "Our DFT code, HSEsol relaxation (36 atoms, 16 k-points, spin-polarised, 11 steps): 57 min on 16 vCPUs (Intel Xeon)"}, {"method": "PBE0", "program": "our DFT code", "qualified_as": {"magnetic order": "undecided", "net spin moment": "in its own antiferromagnetic order"}, "values": {"magnetic order": "antiferromagnetic", "net spin moment": 0.0, "spin moment of Gd": 6.9}, "volume_above_measured_percent": 2.1, "vCPU_hours": 8.4, "longest_run": "Our DFT code, PBE0 single point (36 atoms, 16 k-points, spin-polarised): 7.2 min on 16 vCPUs (Intel Xeon)"}, {"method": "r²SCAN0", "program": "our DFT code", "qualified_as": {"magnetic order": "undecided", "net spin moment": "in its own antiferromagnetic order"}, "values": {"magnetic order": "antiferromagnetic", "net spin moment": 0.0, "spin moment of Gd": 6.92}, "volume_above_measured_percent": -1.5, "vCPU_hours": 9.8, "longest_run": "Our DFT code, r²SCAN0 single point (36 atoms, 16 k-points, spin-polarised): 11 min on 16 vCPUs (AMD EPYC)"}, {"method": "r²SCANh", "program": "our DFT code", "qualified_as": {"magnetic order": "undecided", "net spin moment": "in its own antiferromagnetic order"}, "values": {"magnetic order": "antiferromagnetic", "net spin moment": 0.0, "spin moment of Gd": 6.91}, "volume_above_measured_percent": -0.9, "vCPU_hours": 9.0, "longest_run": "Our DFT code, r²SCANh single point (36 atoms, 16 k-points, spin-polarised): 11 min on 16 vCPUs (Intel Xeon)"}]}, "without_a_value": [{"methods": ["SCAN in VASP"], "why": "Our set-up doesn't run it."}, {"methods": ["revTPSS in VASP"], "why": "Our set-up doesn't run it."}, {"methods": ["MS2 in VASP"], "why": "Our set-up doesn't run it."}, {"methods": ["r²SCAN-L in VASP"], "why": "Our set-up doesn't run it."}, {"methods": ["OFR2 in VASP"], "why": "Our set-up doesn't run it."}, {"methods": ["linear response for U and V", "linear response for U and V in r²SCAN"], "why": "Our set-up doesn't run it: Linear response is set up here to give a U to the d shells of Sc to Cu, Y to Ag and Hf to Au, and this crystal has none of those."}]}